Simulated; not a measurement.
{"formula": "ScZr2AuN", "space_group": "P4/mmm", "property": "Bader charges", "method": {"name": "r²SCAN, with Bader's analysis of the density", "program": "our DFT code", "known_error": "In our tests on over 100 crystals, our DFT code's and VASP's mean charges of an element differed by 0.01 e in the median, and by about 0.3 e at most, in perchlorates, where our DFT code's match a calculation with all the electrons."}, "notes": ["A Bader charge is not an oxidation state: in a salt it's usually smaller, and in an alloy it also counts how the atoms share the space.", "Our own script averages the atoms' charges, and gives any maximum of the density on a bond between two like atoms of a non-metal or metalloid to those atoms.", "Electrons between the atoms, as in an electride, count as an atom's unless the density has a maximum there.", "The values leave out spin–orbit coupling."], "structure": {"cell": {"a": 4.438, "c": 4.38}, "sites": [["Sc", "1a", 0, 0, 0], ["Zr", "2e", 0, 0.5, 0.5], ["Au", "1c", 0.5, 0.5, 0], ["N", "1b", 0, 0, 0.5]], "relaxed_in": "r²SCAN", "starting_structure": "a calculated one from the Alexandria database"}, "values": {"mean_charges_e": {"Sc": 1.56, "Zr": 1.57, "Au": -2.63, "N": -2.07}, "mean_basin_volumes_Å3": {"Sc": 10.8, "Zr": 14.7, "Au": 33.5, "N": 12.5}}, "ground_state": {"method": "r²SCAN", "program": "our DFT code", "energy_above_hull_meV_per_atom": 42, "magnetic_order": "none"}, "run_times": {"this_property": ["Our DFT code, r²SCAN single point with Bader charges (5 atoms, 1,008 k-points): 34 s on 4 vCPUs (Intel Xeon)."]}}